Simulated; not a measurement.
{"film": "amorphous InGaZnO₄", "defect": "two H in an oxygen vacancy", "method": "Plane-wave PAW DFT in VASP 6.6.1, with the potentials In_d, Ga_d_GW, Zn, O and H, at 450 eV, in a periodic amorphous cell of about 72 metal atoms, made self-consistent at the one k-point (¼, ¼, ¼). Each run begins with a rough one in PBEsol, which in a charged cell gives a BRMIX warning, as it starts from neutral atoms. Every run is a single point at a structure that r²SCAN relaxed in our DFT code, in a cell that a learned potential had quenched. A defect's structure is a minimum from a search about one site. It needn't be the lowest there, nor its charge the stable one. The cell has one defect for about 100 O, and a uniform background cancels any charge. Its O are matched to the perfect film's by the least movement, which also names any vacant site, and a distance from the defect is from the nearest of that site and its H. r²SCAN and LAK are meta-GGAs, and HSE06 is a screened hybrid. A quadrupole coupling, as NMR sees it, is C_Q = eQV_zz/h, where V_zz is the largest principal value in size of the electric field gradient at the nucleus, with the atoms at rest and no spin. η is that tensor's asymmetry, from 0 to 1, and near 1 the sign of C_Q means little. Q is 2.85783 for ²H, −25.58 for ¹⁷O, 772 for ¹¹⁵In, 107 for ⁷¹Ga and 122 for ⁶⁷Zn, in mb (Pyykkö, Mol. Phys. 116, 1328, 2018), the last good to 8%. The cores are frozen, so their polarisation is left out. The atoms described are any H, any hydroxyl's O, the nearest metal to any H on metal and, where electrons are trapped, the nearby metal or pair of metals whose spheres gain most s electrons in r²SCAN. Beside an H, those must also match the metals that hold the electrons in our DFT code. If that leaves no O or no metal, the most changed one is added, which is that within 4 Å whose 1s level the defect moves most, up or down. In, Ga and Zn count as bonded to O within 2.65, 2.35 and 2.5 Å, and to H within 2.45, 2.2 and 2.25, and H to O within 1.3.", "film's_making": "The film is modelled by 8 cubic, periodic and stoichiometric cells of 168 atoms, with no surface and no hydrogen of their own. A learned potential cooled each from a melt, at 10 K/ps from 1,900 to 700 K, at no pressure. r²SCAN relaxed the cells to zero pressure, though a cube keeps a shear stress of about 1 GPa, and aged them: it put a vacancy (neutral, and +2) or a proton at each O, or a hydride beside each metal atom, relaxed, undid that and relaxed again, and kept any form that was over 0.04 eV lower with no O–O or metal–metal bond. A wider search can still find lower ones. A sputtered or ALD film isn't made so, and its structure may differ.", "known_errors": "Against PySCF's r²SCAN with all electrons in 11 small molecules, the gradients at In, Ga and Zn were on average 10 to 12% too small with the usual potentials, and 2 to 4% with semicore ones, which free the next s and p shells. With either they were about 4% too small at O, and 3% too large at H. In four cells of amorphous InGaZnO₄, semicore potentials raised In's by 10%, Ga's by 9% and Zn's by 4%. No value here is corrected for that. In five defects' cells with the usual potentials, a cutoff of 600 eV or four k-points moved an element's in r²SCAN by under 1% on average. No larger cell was tried, and no second code has repeated a film.", "lab_check": "Against seven measured couplings of Zn, Ga and O in crystalline oxides and hydroxides, r²SCAN's median miss was 20%, which misses our bar of 15%, LAK's 20% and HSE06's 18%. r²SCAN's were 20 to 26% too small at three Ga, 43% at the one Zn, and up to 17% too large at three O. With semicore potentials, which we tried afterwards, its median miss was 18%. We found none at In or H, or in a film.", "series": "Quadrupole couplings: pairs of H in oxygen vacancies in amorphous InGaZnO₄", "cell": {"name": "cell 5, site 102", "atoms_with_no_defect": "In24 Ga24 Zn24 O96", "side_Å": 12.84, "film's_density_g/cm³": 5.84}, "charge": "+2", "hydrogen_is": "one H on metal and a hydroxyl", "metals_about_the_vacant_site_in_the_perfect_film": "In2GaZn", "atoms_within_4_Å_of_the_defect_or_described_below,_by_their_numbers_in_this_cell,_xyz_in_Å": "the vacant site: -0.37 -0.29 0.13; H 167: 0.00 0.00 0.00; H 168: 0.93 -3.39 -0.52; O 141: 1.89 -3.38 -0.29; O 101: -0.70 -3.92 -0.80; Zn 52: 1.36 -0.28 -1.05; In 2: -0.80 1.70 0.27; Ga 44: -0.75 -0.98 2.25; Ga 36: 2.56 -5.02 -0.91; O 98: 0.68 -1.61 -2.24; Ga 38: -1.04 -4.16 0.96; In 10: 2.15 -2.47 1.58; O 93: -1.22 0.84 2.32; O 100: -2.30 -1.59 1.31; O 109: 1.82 -4.35 -2.78; O 95: -0.01 -2.90 1.89; Zn 68: -1.13 -2.51 -2.06; O 91: 2.69 -0.71 0.35; In 15: -3.14 -0.55 -0.29; O 119: -0.64 2.09 -1.83; Ga 33: 2.07 -2.51 -3.03; O 136: 1.14 -0.72 2.57; In 0: -0.21 -5.45 -2.30; O 161: 1.89 2.04 1.04; O 128: -2.79 1.41 -0.06; Ga 29: 2.35 0.46 1.79; O 116: 1.29 -6.38 -1.04; O 72: 2.24 1.30 -1.92; O 110: -0.28 -5.87 1.29; O 81: -2.58 -1.27 -2.28; O 90: 3.19 -5.64 0.84; Ga 31: 0.73 1.81 -2.97; O 159: -1.13 -3.97 -3.54; O 108: -0.26 3.61 0.81; O 143: 2.04 -4.17 2.96; O 166: 3.83 -2.19 -2.59; Zn 50: 4.21 -1.52 -0.72; O 138: 4.32 -4.93 -1.50; Zn 67: 3.26 2.25 -0.50", "nuclei": [{"nucleus": "²H of atom 167", "is": "an H on metal", "neighbours_(and_how_many_O_each_metal_has)": "Zn at 1.74 Å (3 O), In at 1.89 Å (4 O); nearest O at 2.75 and 2.80 Å", "C_Q_MHz": {"r²SCAN": 0.048, "LAK": 0.049, "HSE06": 0.05}, "η": {"r²SCAN": 0.5, "LAK": 0.49, "HSE06": 0.5}}, {"nucleus": "²H of atom 168", "is": "a hydroxyl's H", "neighbours_(and_how_many_O_each_metal_has)": "nearest O at 0.995 and 1.73 Å; its O has Ga at 1.87 Å (5 O), In at 2.09 Å (6 O)", "C_Q_MHz": {"r²SCAN": 0.203, "LAK": 0.201, "HSE06": 0.204}, "η": {"r²SCAN": 0.12, "LAK": 0.12, "HSE06": 0.12}}, {"nucleus": "¹⁷O of atom 141", "is": "a hydroxyl's O", "neighbours_(and_how_many_O_each_metal_has)": "Ga at 1.87 Å (5 O), In at 2.09 Å (6 O); H at 0.995 Å", "from_the_defect_Å": 1.0, "in_the_perfect_film": "Ga at 1.82 Å (5 O), In at 2.03 Å (6 O), Zn at 2.25 Å (5 O)", "moved_from_there_Å": 0.59, "in_the_perfect_film_in_r²SCAN": {"C_Q_MHz": 4.14, "η": 0.78}, "C_Q_MHz": {"r²SCAN": 5.99, "LAK": 5.91, "HSE06": 6.14}, "η": {"r²SCAN": 0.63, "LAK": 0.76, "HSE06": 0.59}}, {"nucleus": "⁶⁷Zn of atom 52", "is": "the nearest metal to an H on metal", "neighbours": "O at 1.91, 1.98 and 2.01 Å; H at 1.74 Å; nearest metal Ga at 2.91 Å", "from_the_defect_Å": 1.74, "in_the_perfect_film": "O at 1.92, 1.97, 1.98 and 2.12 Å; nearest metal Ga at 2.98 Å", "moved_from_there_Å": 0.17, "in_the_perfect_film_in_r²SCAN": {"C_Q_MHz": 22.3, "η": 0.62}, "C_Q_MHz": {"r²SCAN": -17.4, "LAK": -17.5, "HSE06": -18.1}, "η": {"r²SCAN": 0.92, "LAK": 0.92, "HSE06": 0.87}}], "other_atoms_within_4_Å": {"columns": "the atom (and its neighbours), its distance from the defect in Å, C_Q in MHz in the perfect film in r²SCAN, the same here in r²SCAN, LAK and HSE06, and η here in r²SCAN", "rows": ["O 101 (InGaZn) 1.73 5.50 3.97 3.69 4.15 0.97", "In 2 (4 O and 1 H, was 5 O) 1.89 -177 -120 -119 -123 0.32", "Ga 44 (5 O, was 6 O) 2.26 -8.8 19.0 19.1 19.5 0.13", "Ga 36 (5 O) 2.34 -18.1 -12.0 -12.3 -12.7 0.58", "O 98 (GaZn2) 2.49 5.23 5.69 5.35 5.85 0.17", "Ga 38 (4 O) 2.58 21.7 -19.0 -19.0 -19.9 0.97", "In 10 (6 O) 2.60 -206 188 187 196 0.59", "O 93 (InGa2) 2.61 5.58 6.41 6.05 6.60 0.45", "O 100 (InGaZn) 2.61 3.11 4.40 4.14 4.56 0.62", "O 109 (InGa3) 2.62 2.58 2.58 2.49 2.66 0.68", "O 95 (InGa3) 2.63 -2.92 -2.86 -2.73 -2.96 0.82", "Zn 68 (4 O) 2.71 24.2 -21.8 -22.0 -22.7 0.64", "O 91 (InGaZn2) 2.80 -2.50 2.26 -2.17 2.34 0.98", "In 15 (4 O, was 5 O) 2.82 189 257 252 271 0.91", "O 119 (InGaZn) 2.85 4.93 4.89 4.44 5.14 0.54", "Ga 33 (4 O) 2.89 -19.2 -13.8 -13.9 -14.5 0.33", "O 136 (InGa2Zn) 2.90 2.06 -2.63 -2.49 -2.73 0.89", "In 0 (6 O) 2.96 151 -143 -141 -151 0.77", "O 161 (Ga2Zn) 2.97 3.40 4.04 3.79 4.21 0.43", "O 128 (In2Zn) 2.97 4.87 5.53 5.04 5.82 0.51", "Ga 29 (4 O) 2.99 16.8 20.4 20.4 21.2 0.46", "O 116 (In2Ga) 3.06 4.38 4.14 3.98 4.21 0.44", "O 72 (GaZn3) 3.22 4.48 4.69 4.44 4.85 0.55", "O 110 (In2Ga) 3.29 6.13 6.16 5.84 6.36 0.23", "O 81 (InZn3) 3.41 3.47 3.72 3.50 3.86 0.69", "O 90 (In3Ga) 3.47 1.83 -1.52 -1.46 -1.58 0.93", "Ga 31 (4 O) 3.55 24.9 24.8 25.0 26.0 0.92", "O 159 (In2Zn2) 3.70 -3.28 -3.07 -2.92 -3.23 0.56", "O 108 (In2Ga) 3.71 5.39 5.50 5.01 5.80 0.38", "O 143 (In2Ga, was In2Ga2) 3.73 3.21 3.06 2.87 3.21 0.40", "O 166 (InGaZn2) 3.76 -2.99 -2.87 -2.69 -3.04 0.75", "Zn 50 (4 O, was 5 O) 3.78 -13.2 -23.3 -23.5 -24.2 0.35", "O 138 (In2GaZn) 3.86 -1.72 -2.47 -2.40 -2.51 0.50", "Zn 67 (4 O) 4.00 -18.4 -17.9 -18.2 -18.6 0.96"]}, "run_times": ["r²SCAN ground state, with core levels and field gradients, in VASP, 2 runs (168 to 169 atoms): 502 to 652 s each on 16 vCPUs (AMD EPYC).", "LAK ground state, with core levels and field gradients, in VASP (169 atoms): 1,061 s on 16 vCPUs (AMD EPYC).", "HSE06 ground state, with core levels and field gradients, in VASP (169 atoms): 3,972 s on 16 vCPUs (Intel Xeon)."]}